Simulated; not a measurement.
{"formula": "VMoCr2", "space_group": "F-43m", "property": "Bader charges", "method": {"name": "r²SCAN, with Bader's analysis of the density", "program": "our DFT code", "known_error": "In our tests on over 100 crystals, our DFT code's and VASP's mean charges of an element differed by 0.01 e in the median, and by about 0.3 e at most, in perchlorates, where our DFT code's match a calculation with all the electrons."}, "notes": ["A Bader charge is not an oxidation state: in a salt it's usually smaller, and in an alloy it also counts how the atoms share the space.", "Our own script averages the atoms' charges, and gives any maximum of the density on a bond between two like atoms of a non-metal or metalloid to those atoms.", "Electrons between the atoms, as in an electride, count as an atom's unless the density has a maximum there.", "The remaining notes are on the crystal's structure and ground state.", "r²SCAN puts the magnetic metals Cr, Fe and Co too low in energy beside many of their compounds, so one that has been made can seem unstable, most of all where that element is among its competing phases.", "r²SCAN can give a metal moments that are too large, or that the real one lacks, and can choose the wrong order."], "values": {"mean_charges_e": {"V": 0.58, "Mo": -0.66, "Cr": 0.04}, "mean_basin_volumes_Å3": {"V": 11.1, "Mo": 17.9, "Cr": 12.7}}, "structure": {"cell": {"a": 6.008}, "sites": [["V", "4a", 0, 0, 0], ["Mo", "4c", 0.25, 0.25, 0.25], ["Cr", "4b", 0.5, 0.5, 0.5], ["Cr", "4d", 0.75, 0.75, 0.75]], "relaxed_in": "r²SCAN", "starting_structure": "a calculated one from the Open Quantum Materials Database"}, "ground_state": {"method": "r²SCAN", "program": "our DFT code", "energy_above_hull_meV_per_atom": 121, "magnetic_order": "ferrimagnetic"}, "run_times": {"this_property": ["Our DFT code, r²SCAN single point with Bader charges (4 atoms, 16×16×16 k-mesh, spin-polarised): 79 s on 4 vCPUs (Intel Xeon)."]}}